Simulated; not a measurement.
{"formula": "ScSnF5", "space_group": "C2/c", "property": "band gap", "method": {"name": "HSE06, without phonons or spin–orbit coupling, but for the values that name the coupling", "program": "dft", "known_error": "In our tests on ten ionic halides to which it gave 4 to 6 eV, HSE06 was 1.1 to 2.6 eV narrower than the measured band gap."}, "notes": ["The change that spin–orbit coupling makes to the gap is from HSE06 made self-consistent with it.", "Coordinates of k are in the reciprocal axes of the conventional cell."], "caution": "The crystal's structure or ground state is in some doubt; see the notes after the results.", "structure": {"cell": {"a": 8.151, "b": 7.358, "c": 7.788, "beta": 105.13}, "sites": [["Sc", "4a", 0, 0, 0], ["Sn", "4e", 0, 0.5266, 0.25], ["F", "4e", 0, 0.0774, 0.25], ["F", "8f", 0.0662, 0.2558, 0.6008], ["F", "8f", 0.2442, 0.0683, 0.0531]], "relaxed_in": "r²SCAN", "starting_structure": "a calculated one from the Alexandria database"}, "values": {"band_gap_eV": 4.81, "gap_type": "indirect, but nearly direct", "valence_top_at": "Γ", "conduction_bottom_at": "zone-boundary point k = (1, 0, 0)", "least_direct_gap_eV": 4.83, "least_direct_gap_at": "zone-boundary point k = (1, 0, 0)", "band_gap_with_spin_orbit_eV": 4.78, "least_direct_gap_with_spin_orbit_eV": 4.8}, "ground_state": {"method": "r²SCAN", "program": "dft", "energy_above_hull_meV_per_atom": 34, "band_gap_eV": 4.02, "band_gap_with_spin_orbit_eV": 4.0, "magnetic_order": "none"}, "notes_on_the_results": {"notes": ["The remaining notes are on the crystal's structure and ground state.", "The crystal's relaxation moved far from the starting structure."]}, "run_times": {"this_property": ["HSE06 single point with band energies, 2 runs (14 atoms): 13 s (18 k-points, bands at 1 k-point) and 20 s (30 k-points, bands at 4 k-points) on 16 vCPUs (AMD EPYC).", "HSE06+SOC single point with band energies (14 atoms, 18 k-points, bands at 1 k-point): 1.9 min on 16 vCPUs (AMD EPYC).", "Together these used 40 vCPU-minutes."]}}